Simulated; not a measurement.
{"formula": "Ba2YTaO6", "space_group": "I4/m", "property": "effective masses", "method": {"name": "r²SCAN without spin–orbit coupling or phonons, as the bare bands' conductivity masses, averaged over each edge's carriers at 300 K", "program": "The DFT code and BoltzTraP2 26.3.1", "known_error": "In our tests against HSE06 with spin–orbit coupling, r²SCAN's mean masses were 8% off for the electrons of 12 semiconductors and 13% off for the holes of nine, which were mostly too light."}, "notes": ["A carrier's mass is the harmonic mean over directions.", "The distance to the next band is the least at one k-point, among the states within 0.1 eV of the edge.", "Spin–orbit coupling on its heavy atoms can change the masses markedly.", "Coordinates of k are in the reciprocal axes of the conventional cell.", "The remaining notes are on the crystal's structure and ground state.", "In a wide-gap oxide of Ti, V, Nb, Ta, Mo or W, the gap in r²SCAN is typically 0 to 15% below the measured edge of absorption, by our tests."], "structure": {"cell": {"a": 5.965, "c": 8.48}, "sites": [["Ba", "4d", 0, 0.5, 0.25], ["Y", "2a", 0, 0, 0], ["Ta", "2b", 0, 0, 0.5], ["O", "4e", 0, 0, 0.2645], ["O", "8h", 0.2394, 0.29, 0]], "relaxed_in": "r²SCAN", "starting_structure": "a calculated one from the Materials Project"}, "values": {"electron_mass_mₑ": 0.71, "electron_masses_by_direction_mₑ": {"in the ab plane": 0.9, "along c": 0.5}, "electron_density_of_states_mass_mₑ": 2.3, "effective_density_of_conduction_states_at_300_K_per_cm3": 8.7e+19, "conduction_bottom_at": "Γ", "distance_to_the_next_conduction_band_eV": 0.0, "hole_mass_mₑ": 2.6, "hole_masses_by_direction_mₑ": {"in the ab plane": 2.9, "along c": 2.0}, "hole_density_of_states_mass_mₑ": 11, "effective_density_of_valence_states_at_300_K_per_cm3": 9e+20, "valence_top_at": "zone-boundary point k = (0, 0, 1)", "distance_to_the_next_valence_band_eV": 0.0}, "ground_state": {"method": "r²SCAN", "program": "dft", "energy_above_hull_meV_per_atom": 0, "magnetic_order": "none"}, "notes_on_the_results": {"notes": ["Two bands meet at the conduction bottom.", "The valence band comes within 0.02 eV of its top at Γ too."]}, "run_times": {"this_property": ["r²SCAN single point with band energies, 2 runs (10 atoms, 4×4×4 k-mesh): 7 s (bands at 1 k-point) and 10 s (bands at 52 k-points) on 4 vCPUs (AMD EPYC).", "r²SCAN single point with band energies, 5 runs (10 atoms, 4×4×4 k-mesh): from 7 s (bands at 258 k-points) to 12 s (bands at 320 k-points) on 16 vCPUs, summing to 49 s.", "BoltzTraP2, band interpolation and Boltzmann transport (10 atoms, 9 bands, 779 irreducible k-points): 49 s on 4 vCPUs (AMD EPYC).", "Together these used 17 vCPU-minutes."]}}